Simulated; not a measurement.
{"material": "amorphous SiO₂/largely crystalline HfO₂ with an oxide layer of 50% Li and 50% Sr", "family": "dipole layers between amorphous silica and largely crystalline hafnia", "design": {"dopant": "Sr", "codopant": "Li", "share": 50}, "added_cations_1e14_per_cm2": {"Li": 3.63, "Sr": 3.63}, "method": "Learned potentials made this structure. NEP89 quenched the two films, and PET-MAD relaxed them, and then, with every mass set to 25 u, melted the middle of the stack at 5000 K, held it at 3200 K for 4.5 ps, cooled it to 1400 K in 9 ps and then to 100 K, and relaxed it. r²SCAN at 500 eV (PAW, Γ point, dipole correction) then relaxed it for up to 12 steps, towards 0.12 eV/Å. Atoms tagged 0 stayed where the potentials put them, and those tagged 2 moved as one body. The undoped stacks' and crystalline oxides' values were calculated beforehand in the DFT code, with the same PAW files. A threshold shift is the vacuum step of a blank, which is the same stack with a layer of HfO₂, less this stack's.", "check_against_measurements": "This method missed its check: for six elements, differences between mean shifts were 0.32 V off, where 0.25 was allowed and predicting no change gives 0.44. That supports a large change's direction, and not its size. The other quantities are unchecked. No measured shift was compared for Li. Measured with Sr alone, in other stacks: the most negative of five caps of unknown dose (Kirsch et al., Applied Physics Letters, 2008), whose shifts were 0.25 to 0.6 V in size (Sivasubramani et al., VLSI Symposium 2007).", "limits": "There is no silicon channel, gate metal or fixed charge, and the layer was put at the interface by hand. The potentials have no explicit long-range electrostatics. PET-MAD's energies favour large dipoles more than r²SCAN's do, so it probably exaggerates differences between layers. The slab's free faces can set its gap. The melt's height is fixed by an assumed volume for each oxide, which the added thickness mostly repeats.", "note": "This is one small glass. Its step scatters from glass to glass by 0.6 to 1.2 V, depending on the layer, so only the mean of many is a prediction. A state's shares are as the DFT code divides it among the atoms, and another division would give other shares.", "zero_of_the_shifts": "The blank only adds HfO₂ to HfO₂, which should shift nothing, yet its vacuum step lies 0.26 ± 0.05 V from that of the stack with no layer, for an unknown cause. So the zero of these shifts is unsure by about that much, and those from the blank were mostly more negative than the measured ones.", "threshold_shift_of_all_cells_V": {"mean": -0.884, "standard_error": 0.082, "cells": 128, "mean_from_the_stack_with_no_layer": -0.619}, "r2SCAN": {"vacuum_step_hafnia_less_silica_eV": 1.051, "slab_gap_eV": 3.094, "highest_filled_state_shares": {"Si": 0.0, "O": 0.95, "Hf": 0.05, "Li": 0.0, "Sr": 0.0}, "lowest_empty_state_shares": {"Si": 0.32, "O": 0.65, "Hf": 0.0, "Li": 0.03, "Sr": 0.0}, "threshold_shift_V": -2.318, "largest_force_left_eV_per_angstrom": 0.081, "dopants": {"Li": {"effective_coordination_number": 3.59, "oxygen_bond_angstrom": 2.019, "share_of_its_oxygens_on_Si": 0.69, "share_of_its_oxygens_on_Hf": 0.5}, "Sr": {"effective_coordination_number": 5.31, "oxygen_bond_angstrom": 2.599, "share_of_its_oxygens_on_Si": 0.38, "share_of_its_oxygens_on_Hf": 0.79}}, "Si_O_Si_bridges": 43, "oxygens_on_one_Si": 10, "O_O_bonds": 0}, "structure_from_the_learned_potentials": {"cell_angstrom": [10.5, 10.5, 28.0], "elements": "Si O Si O O O O O O Si O O Si O O O Si O O O Si O O O Si O O O O O Si O Si Si Si Si Si Si O O O O O Si Si O O O Si O O Si O Si Si O O Si O Si O O O O Si O O O O O Si O O O O Hf O O O O Hf O O Hf O Hf Hf O O O O O Hf O Hf O Hf O Hf Hf Hf O Hf O Hf O Hf O Hf O O Hf O O Hf O Hf O O O O O O Hf Hf Hf Hf O O O O Hf O O O O O O O O O Hf O O O Li Sr O O O O Sr Sr Li Sr Li Li O", "tags": "11010110011110111000000011111010111100011100100100101001100110111001000112222112122212121111211211121212221122211211221112111221122222221111221211111111111111", "positions_angstrom": [[1.122, 3.963, 13.588], [8.442, 2.282, 12.792], [9.562, 9.841, 6.369], [10.2, 6.924, 11.432], [8.583, 8.67, 5.76], [10.252, 4.736, 9.997], [2.561, 4.605, 13.237], [3.155, 3.699, 7.924], [9.185, 4.072, 5.664], [4.273, 6.654, 10.628], [5.908, 9.978, 12.556], [1.453, 7.971, 9.58], [8.033, 8.043, 9.493], [2.905, 9.26, 7.656], [2.788, 10.163, 10.149], [6.082, 3.696, 9.741], [7.278, 9.13, 12.272], [1.441, 1.63, 7.359], [7.373, 2.01, 5.843], [2.531, 6.176, 7.374], [7.741, 3.559, 6.295], [5.068, 5.57, 7.653], [2.299, 7.861, 5.433], [6.284, 1.317, 8.115], [2.257, 10.291, 11.679], [1.509, 2.861, 9.695], [9.486, 8.823, 9.726], [5.811, 6.201, 10.389], [8.448, 10.318, 12.105], [8.574, 0.166, 7.385], [4.762, 10.45, 13.597], [7.752, 3.458, 7.95], [2.806, 8.833, 9.219], [6.904, 2.502, 9.061], [6.378, 4.793, 10.924], [8.546, 1.347, 11.517], [7.122, 0.737, 6.858], [2.515, 6.272, 5.756], [0.587, 4.054, 7.379], [1.796, 1.316, 11.866], [7.965, 4.98, 11.455], [3.349, 5.506, 9.793], [2.121, 0.061, 5.455], [1.067, 1.28, 5.79], [9.259, 5.72, 10.708], [4.037, 5.784, 5.279], [10.129, 0.573, 5.456], [4.081, 7.968, 9.683], [3.575, 5.255, 8.208], [0.416, 9.106, 6.88], [7.571, 1.688, 10.26], [7.108, 8.424, 6.459], [0.194, 5.082, 14.318], [5.492, 5.781, 6.093], [1.964, 9.177, 6.33], [0.969, 9.219, 11.778], [7.124, 8.549, 10.714], [1.657, 3.068, 8.096], [7.347, 8.009, 8.019], [0.803, 2.306, 11.063], [8.462, 6.471, 9.502], [6.373, 9.893, 6.3], [3.833, 6.662, 12.143], [5.565, 4.281, 12.177], [0.233, 8.278, 10.621], [0.985, 2.749, 5.081], [1.237, 5.369, 5.208], [9.987, 1.477, 10.738], [6.233, 7.219, 5.827], [6.572, 4.59, 5.767], [0.334, 4.105, 5.778], [7.658, 8.076, 13.384], [9.384, 7.214, 17.159], [2.258, 8.195, 21.098], [0.495, 3.262, 22.913], [4.007, 7.081, 21.385], [5.752, 5.675, 20.899], [0.82, 2.071, 19.378], [7.515, 1.998, 15.863], [7.511, 0.455, 22.85], [5.509, 1.382, 18.533], [4.003, 3.266, 22.912], [0.501, 0.453, 22.856], [4.0, 1.83, 21.387], [3.127, 7.936, 17.29], [0.507, 7.079, 21.392], [9.377, 5.861, 18.696], [7.498, 3.264, 22.909], [0.504, 4.552, 18.499], [2.016, 2.938, 17.232], [0.675, 8.565, 15.388], [6.074, 3.327, 17.603], [9.249, 4.414, 22.486], [3.888, 4.977, 18.596], [6.089, 5.208, 18.772], [2.245, 0.418, 20.902], [0.918, 0.994, 17.783], [7.901, 4.334, 18.981], [0.549, 4.192, 16.348], [2.249, 4.413, 22.487], [8.21, 2.862, 17.564], [5.75, 2.946, 21.092], [0.787, 8.013, 17.204], [3.999, 5.705, 22.853], [0.497, 1.828, 21.384], [4.013, 8.514, 22.913], [4.47, 5.083, 13.726], [0.364, 7.12, 19.278], [5.752, 4.415, 22.481], [7.506, 8.514, 22.911], [5.757, 8.198, 21.09], [3.748, 6.031, 16.707], [4.912, 1.524, 13.993], [9.25, 5.674, 20.906], [2.273, 3.718, 19.057], [3.316, 10.014, 12.848], [9.26, 9.666, 22.482], [9.26, 8.196, 21.098], [9.983, 2.01, 16.84], [4.08, 6.659, 14.834], [10.499, 9.754, 18.005], [0.511, 8.511, 22.919], [5.531, 9.906, 18.166], [5.655, 2.746, 15.512], [4.106, 9.684, 16.768], [7.502, 1.83, 21.38], [5.76, 9.663, 22.482], [7.506, 6.864, 19.275], [4.694, 1.326, 16.688], [5.754, 0.422, 20.899], [7.498, 5.707, 22.858], [7.506, 7.081, 21.386], [4.003, 0.455, 22.855], [2.248, 2.942, 21.101], [9.255, 0.421, 20.895], [2.243, 5.67, 20.903], [4.764, 9.542, 14.934], [1.086, 2.781, 14.711], [5.774, 6.234, 17.148], [6.365, 4.448, 14.574], [0.501, 5.703, 22.863], [2.258, 9.664, 22.487], [7.528, 1.51, 19.013], [9.249, 2.948, 21.093], [3.854, 2.148, 19.318], [2.888, 2.249, 15.74], [9.409, 1.017, 14.613], [2.395, 0.144, 16.809], [0.601, 3.534, 12.091], [1.67, 5.886, 16.475], [9.088, 4.582, 16.718], [1.786, 7.227, 13.838], [8.255, 9.369, 18.882], [9.429, 4.584, 8.414], [7.884, 6.487, 15.257], [1.549, 4.846, 10.645], [7.366, 3.75, 13.098], [4.002, 4.072, 15.527]]}, "structure_after_r2SCAN": {"cell_angstrom": [10.5, 10.5, 28.0], "elements": "Si O Si O O O O O O Si O O Si O O O Si O O O Si O O O Si O O O O O Si O Si Si Si Si Si Si O O O O O Si Si O O O Si O O Si O Si Si O O Si O Si O O O O Si O O O O O Si O O O O Hf O O O O Hf O O Hf O Hf Hf O O O O O Hf O Hf O Hf O Hf Hf Hf O Hf O Hf O Hf O Hf O O Hf O O Hf O Hf O O O O O O Hf Hf Hf Hf O O O O Hf O O O O O O O O O Hf O O O Li Sr O O O O Sr Sr Li Sr Li Li O", "tags": "11010110011110111000000011111010111100011100100100101001100110111001000112222112122212121111211211121212221122211211221112111221122222221111221211111111111111", "positions_angstrom": [[1.018, 3.966, 13.524], [8.392, 2.269, 12.784], [9.562, 9.841, 6.369], [10.172, 6.947, 11.43], [8.583, 8.67, 5.76], [10.281, 4.786, 9.984], [2.418, 4.647, 13.059], [3.155, 3.699, 7.924], [9.185, 4.072, 5.664], [4.275, 6.668, 10.599], [5.845, 10.014, 12.5], [1.439, 7.976, 9.565], [8.02, 8.046, 9.495], [2.905, 9.26, 7.656], [2.79, 10.151, 10.149], [6.051, 3.709, 9.714], [7.2, 9.148, 12.23], [1.441, 1.63, 7.359], [7.373, 2.01, 5.843], [2.531, 6.176, 7.374], [7.741, 3.559, 6.295], [5.068, 5.57, 7.653], [2.299, 7.861, 5.433], [6.284, 1.317, 8.115], [2.234, 10.296, 11.669], [1.47, 2.846, 9.679], [9.472, 8.826, 9.707], [5.814, 6.218, 10.36], [8.394, 10.307, 12.078], [8.574, 0.166, 7.385], [4.715, 10.482, 13.568], [7.752, 3.458, 7.95], [2.8, 8.83, 9.218], [6.883, 2.512, 9.063], [6.352, 4.801, 10.91], [8.508, 1.337, 11.512], [7.122, 0.737, 6.858], [2.515, 6.272, 5.756], [0.587, 4.054, 7.379], [1.764, 1.317, 11.828], [7.948, 4.963, 11.416], [3.359, 5.5, 9.787], [2.121, 0.061, 5.455], [1.067, 1.28, 5.79], [9.251, 5.723, 10.709], [4.037, 5.784, 5.279], [10.129, 0.573, 5.456], [4.083, 7.954, 9.618], [3.575, 5.255, 8.208], [0.416, 9.106, 6.88], [7.534, 1.699, 10.26], [7.108, 8.424, 6.459], [0.08, 5.095, 14.217], [5.492, 5.781, 6.093], [1.964, 9.177, 6.33], [0.944, 9.229, 11.753], [7.074, 8.585, 10.664], [1.657, 3.068, 8.096], [7.347, 8.009, 8.019], [0.745, 2.28, 11.036], [8.459, 6.479, 9.499], [6.373, 9.893, 6.3], [3.798, 6.721, 12.095], [5.497, 4.32, 12.139], [0.216, 8.284, 10.605], [0.985, 2.749, 5.081], [1.237, 5.369, 5.208], [9.939, 1.436, 10.706], [6.233, 7.219, 5.827], [6.572, 4.59, 5.767], [0.334, 4.105, 5.778], [7.549, 8.07, 13.319], [9.165, 7.345, 17.075], [2.036, 8.309, 21.012], [0.273, 3.376, 22.827], [3.785, 7.196, 21.298], [5.531, 5.789, 20.813], [0.602, 2.194, 19.291], [7.338, 2.06, 15.788], [7.289, 0.569, 22.764], [5.298, 1.483, 18.484], [3.781, 3.38, 22.825], [0.28, 0.567, 22.769], [3.779, 1.945, 21.3], [2.906, 8.054, 17.161], [0.285, 7.193, 21.305], [9.164, 5.988, 18.612], [7.277, 3.378, 22.823], [0.307, 4.693, 18.398], [1.83, 3.065, 17.173], [0.429, 8.686, 15.277], [5.882, 3.422, 17.513], [9.027, 4.528, 22.4], [3.679, 5.11, 18.503], [5.882, 5.331, 18.698], [2.023, 0.532, 20.815], [0.75, 1.136, 17.691], [7.69, 4.448, 18.891], [0.352, 4.282, 16.27], [2.027, 4.528, 22.4], [8.009, 2.973, 17.485], [5.529, 3.06, 21.005], [0.559, 8.149, 17.104], [3.778, 5.819, 22.766], [0.275, 1.942, 21.298], [3.791, 8.628, 22.827], [4.322, 5.144, 13.663], [0.141, 7.267, 19.174], [5.53, 4.529, 22.394], [7.285, 8.628, 22.824], [5.536, 8.312, 21.003], [3.525, 6.146, 16.63], [4.842, 1.562, 13.917], [9.028, 5.788, 20.819], [2.064, 3.848, 19.002], [3.273, 10.022, 12.845], [9.038, 9.781, 22.396], [9.038, 8.31, 21.011], [9.803, 2.145, 16.762], [3.887, 6.719, 14.745], [10.292, 9.906, 17.87], [0.29, 8.625, 22.832], [5.276, 10.008, 18.128], [5.477, 2.819, 15.465], [3.917, 9.804, 16.689], [7.28, 1.944, 21.294], [5.538, 9.778, 22.395], [7.282, 6.977, 19.179], [4.497, 1.416, 16.625], [5.532, 0.536, 20.813], [7.276, 5.821, 22.772], [7.285, 7.195, 21.299], [3.782, 0.569, 22.768], [2.026, 3.056, 21.015], [9.034, 0.535, 20.808], [2.021, 5.784, 20.817], [4.753, 9.599, 14.921], [1.0, 2.812, 14.659], [5.568, 6.332, 17.051], [6.2, 4.524, 14.535], [0.279, 5.817, 22.777], [2.036, 9.778, 22.4], [7.322, 1.613, 18.928], [9.027, 3.063, 21.006], [3.64, 2.277, 19.231], [2.701, 2.297, 15.717], [9.27, 0.965, 14.639], [2.202, 0.27, 16.664], [0.47, 3.488, 12.052], [1.461, 6.004, 16.354], [8.887, 4.686, 16.626], [1.546, 7.242, 13.817], [8.105, 9.503, 18.848], [9.43, 4.664, 8.421], [7.542, 6.576, 15.288], [1.579, 4.828, 10.781], [7.291, 3.74, 13.149], [3.804, 4.131, 15.41]]}, "run_times": ["melt and quench of 2 cells with the learned potential PET-MAD, 64 runs (158 atoms): 2,682 to 5,552 s each on 4 vCPUs (AMD EPYC, Intel Xeon).", "r²SCAN relaxation, 128 runs (158 atoms): 75 to 1,528 s each on 16 vCPUs (AMD EPYC, Intel Xeon).", "HSE06 single point, 4 runs (158 atoms): 374 to 922 s each on 16 vCPUs (AMD EPYC, Intel Xeon)."]}